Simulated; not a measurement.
{"formula": "EuSiF6", "space_group": "R-3m", "property": "magnetic ground state among collinear orders", "method": {"name": "r²SCAN", "program": "dft", "known_error": "On compounds whose moments are Eu's in our tests, it told rightly whether a magnet has a net moment or is an antiferromagnet in 40 of 65, gave a net moment to 25 of the 51 antiferromagnets, and gave moments to all 6 that have no magnetic order. Its competing phases and elements may have used any of our builds. Put on one zero, their energies agreed within 0.13 meV per atom in nine of ten, but about one magnetic run in fifty ended in another state."}, "notes": ["The moments are spins alone, and a site's is that within a sphere whose radius is about 0.4 of its atom's shortest bond.", "r²SCAN can make the volume of a compound of divalent Eu 5% too small.", "Going by its formulas, the lowest mixture of competing phases holds more trivalent Eu than the crystal does. r²SCAN binds that ion too weakly, and so puts the crystal too low against that mixture, by up to about 30 meV per atom.", "r²SCAN puts europium's filled 4f states too high, so the real gap may be much wider than r²SCAN's."], "caution": "Some of these results are doubtful; see the notes after them.", "structure": {"cell": {"a": 6.981, "c": 6.664}, "sites": [["Eu", "3a", 0, 0, 0], ["Si", "3b", 0, 0, 0.5], ["F", "18h", 0.1128, 0.8872, 0.6504]], "relaxed_in": "r²SCAN", "starting_structure": "a calculated one, made by putting other elements into a structure from the Materials Project or the Crystallography Open Database and relaxing it with the learned potential PET-OMat"}, "values": {"magnetic_order": "ferromagnetic", "kind_of_order_is_decided_in_this_method": false, "net_moment_μB_per_formula_unit": 7.0, "magnetisation_T": 0.87, "site_moments_μB": {"Eu": 6.87}, "list_of_orders": [{"order": "parallel spins", "energy_meV_per_magnetic_atom": 0}, {"order": "spins opposed in 1/3 of the Eu–Eu pairs at 4.60 Å", "energy_meV_per_magnetic_atom": 0.2}, {"order": "spins opposed in half of the Eu–Eu pairs at 4.60 Å", "energy_meV_per_magnetic_atom": 0.3}, {"order": "spins opposed in 2/3 of the Eu–Eu pairs at 4.60 Å", "energy_meV_per_magnetic_atom": 0.4}, {"order": "spins opposed in all of the Eu–Eu pairs at 4.60 Å", "energy_meV_per_magnetic_atom": 0.6}]}, "ground_state": {"method": "r²SCAN", "program": "dft", "energy_above_hull_meV_per_atom": 0}, "notes_on_the_results": {"notes": ["By their coarse meshes of k-points, the list's energies can be several meV off.", "The lowest orders that were compared lie within 1 meV per magnetic atom of each other, so in this method the crystal would order only below about 10 K, if at all, unless other pairs of spins couple more strongly.", "The magnetic order is undecided, since the lowest states are too close to rank with confidence. One of them has opposed spins and no net moment, and the values are for another.", "This is the lowest state found from five collinear starts. The list's distances and energies, per Eu, are from rougher runs with fewer k-points, on the structure relaxed from parallel spins. With the full k-points, and relaxed only where that promised a gain, the best other state lies 0.2 meV per Eu higher. The gap depends on the order: in r²SCAN and on the same k-points, another state, with opposed spins and no net moment, has a gap that is 0.18 eV wider."]}}